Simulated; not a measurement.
{"formula": "Yb3AuIn3Ge2", "space_group": "P-62m", "property": "plasma frequency and Fermi velocity", "method": {"name": "r²SCAN", "program": "The DFT code and BoltzTraP2 26.3.1", "known_error": "In our tests on 28 metals, its plasma frequencies missed the measured ones by 13% in the median and were mostly too high, most of all in the magnets Fe and FeSn, at 1.7 and 2.6 times the measured."}, "notes": ["BoltzTraP2 interpolated the bands from 231 irreducible k-points. The sums over the Fermi surface are at 300 K, without spin–orbit coupling. The plasma frequency is Drude's, unscreened. All electrons are taken to have one mean free path λ, which isn't calculated. Correlations that make electrons heavier are left out.", "The remaining notes are on the crystal's structure and ground state.", "r²SCAN binds trivalent Yb too weakly, by about 0.6 eV for each Yb atom beyond its usual error, and divalent YbCl₂ by 0.4, in our tests against measurement. It also puts Yb's filled 4f levels too high, which narrows the gap of a compound of divalent Yb or closes it."], "caution": "The crystal's structure or ground state is in some doubt; see the notes after the results.", "structure": {"cell": {"a": 7.343, "c": 4.396}, "sites": [["Yb", "3f", 0.4174, 0, 0], ["Au", "1a", 0, 0, 0], ["In", "3g", 0.7503, 0, 0.5], ["Ge", "2d", "1/3", "2/3", 0.5]], "relaxed_in": "r²SCAN", "starting_structure": "a measured one from the Crystallography Open Database"}, "values": {"plasma_frequency_eV": 2.15, "rms_fermi_velocity_1e5_m_per_s": 3.23, "resistivity_times_mean_free_path_1e-16_ohm_m2": 36.7, "lowest_plasma_frequency_eV": 1.97, "highest_plasma_frequency_eV": 2.23, "resistivity_times_mean_free_path_along_best_axis_1e-16_ohm_m2": 35.2, "resistivity_times_mean_free_path_along_worst_axis_1e-16_ohm_m2": 40.0}, "ground_state": {"method": "r²SCAN", "program": "dft", "energy_above_hull_meV_per_atom": 0, "magnetic_order": "none"}, "notes_on_the_results": {"notes": ["The plasma frequency is 2.23 eV in the ab plane and 1.97 along c, with a root mean square of 2.15. On their own k-mesh, these sums have 0.38 states per eV and atom at the Fermi level.", "The resistivity times λ is 35.2 × 10⁻¹⁶ Ω m² in the ab plane and 40.0 along c, with a harmonic mean of 36.7.", "The remaining notes are on the crystal's structure and ground state.", "Spin–orbit coupling takes the ground state's density of states at the Fermi level from 0.39 to 0.94 per eV per atom. So large a change may come from a sharp peak, and is then unreliable."]}, "run_times": {"this_property": ["r²SCAN single point with band energies, 2 runs (9 atoms, 243 k-points): 49 s (bands at 48 k-points) and 70 s (bands at 96 k-points) on 4 vCPUs (AMD EPYC).", "r²SCAN single point with band energies, 3 runs (9 atoms, 243 k-points): from 32 s (bands at 231 k-points) to 48 s (bands at 320 k-points) on 16 vCPUs (AMD EPYC), summing to 2.1 min.", "BoltzTraP2, band interpolation and Boltzmann transport, 3 runs (9 atoms, 25 bands): from 10 s (96 irreducible k-points) to 11 s (231 irreducible k-points) on 4 vCPUs (AMD EPYC), summing to 32 s.", "Together these used 43 vCPU-minutes."]}}